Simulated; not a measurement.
{"material": "amorphous Si₀.₈Ti₀.₂O₂ on monolayer MoSe₂", "family": "amorphous insulators on monolayer channels", "design": {"channel": "MoSe2", "host": "Si", "guest": "Ti", "share": 0.2, "nitrogen": 0}, "what": "one periodic stack of amorphous Si₀.₈Ti₀.₂O₂ and monolayer MoSe₂, with two interfaces", "formula": "Mo12Ti9H8O94Se24Si36", "method": "A stack is periodic, with one perfect trigonal prismatic sheet of 12 formula units between the two faces of a film of the insulator. The film was melted and quenched alone by the learned potential PET-MAD, with every mass set to 25 u, and four hydrogens on each face, which extra anions balance (two H₂O in an oxide). Restraints kept it within 21 Å, the anions apart, and each hydrogen on an anion near its face. That potential, with D3's dispersion, laid the sheet on the film and set the stack's height. Then r²SCAN+rVV10 relaxed its atoms for up to about eight steps at Γ, and r²SCAN at one other k-point lined up the sheet and the film's middle by the potentials at their atoms. The insulator's edges are medians over 6 cells of the glass alone, which PET-MAD quenched and r²SCAN relaxed. They are from PBE0 with 1/ε∞ of exact exchange, in one snapshot of PET-MAD's zero-point and 300 K vibrations. The sheet is cut from the 2H crystal, as r²SCAN+rVV10 relaxes that. Its edges are the free sheet's in HSE06, each moved as spin–orbit coupling moves r²SCAN's. The code is our DFT code, but for the crystal, the spin–orbit shifts and the glass's ε∞, which are VASP's. VASP is version 6.6.1, in our patched build r9 for the channel, and its unpatched build for the permittivity. Stacks and cells of the glass are tested by their structures, with limits of our own, and those that fail are left out of the means. A stack fails if its film flew apart in the melt, if its film is polarised, if it holds a molecule of N₂, or if it partly crystallised. A cell of the glass fails for either of the last two reasons, and also counts as partly crystallised if neighbouring cations' bond-order vectors q₆ overlap by over 0.5 on average. One with a bond between two anions is also run in r²SCAN on 2×2×2 k-points, and fails unless it has a gap of at least 0.5 eV there. Any that fail several tests are counted under only one. The method's own check against measurements was made without these tests. A film counts as polarised if its ions' formal charges, such as −2 for O, add up to a dipole of over 15 e Å, or if its potential varies by over 1 eV with depth. That potential is r²SCAN's at the atoms, less the bulk glass's, averaged over each of six layers 3 Å deep, and without the part that the two surfaces share in the median of this design's films.", "check_against_measurements": {"summary": "This method failed its check, against 20 barriers for holes by photoemission on MoS₂ and WS₂ of one or more layers. A change of insulator was 1.31 eV off (root mean square), where 0.5 was allowed and predicting no change gives 1.28. The values were 1.0 eV off, and the worst, one each of TiO₂ and ZnO, 2.5 eV. Three changes of channel on silica were 0.95 eV off, against 0.57. Six conduction edges by internal photoemission were from 0.4 eV too low to 1.4 eV too high. These figures are from before hydrogen was tethered to the anions in the melt. The channel's gap, which the barrier for electrons subtracts, is unchecked, as are the density, the permittivity and the bonds.", "properties": {}}, "caveats": ["A stack has a gap if r²SCAN gives it over 0.3 eV at its one k-point. The others are averaged in, and the mean is unsound if they are the majority.", "By our own rule, a cell is partly crystallised if its cations' strongest Bragg peak is over half a perfect crystal's. Glassy ones have 0.15 to 0.4 of it, and some lie between.", "The hybrid's gaps of these glasses can miss those of real films by about 2 eV either way. Silica's is 9.9 eV against a measured 8.9 (Afanas'ev and Stesmans, 2000).", "The quick quench leaves defects in some films, such as molecules of water, or silicon with under four anions."], "caution": "Some of these results are doubtful; see the notes after them.", "this_stack": {"electron_barrier_ev": 1.561, "hole_barrier_ev": 4.397, "r2scan_gap_at_one_k_point_ev": 1.876}, "mean_of_all_stacks": {"electron_barrier_ev": 1.491, "hole_barrier_ev": 4.467, "percent_with_a_gap": 100.0}, "stacks_in_the_mean": "12 of 16", "partly_crystallised": false, "strongest_bragg_peak_of_the_cations": 0.182, "closest_pair_across_without_hydrogen": {"atoms": "Se–O", "angstrom": 3.12}, "hydrogens_on_no_anion": 0, "oxygens_with_two_or_more_hydrogens": 0, "silicons_with_under_four_anions": 0, "quench_ps": 14.1, "structure_from_learned_potential": {"lattice_angstrom": [[11.46, 0.0, 0.0], [-5.73, 9.924, 0.0], [0.0, 0.0, 27.006]], "sites_fractional": [["Mo", 0.1605, 0.6672, 0.0584], ["Se", 0.8279, 0.3343, 0.9963], ["Se", 0.8269, 0.3341, 0.1189], ["Mo", 0.328, 0.0022, 0.058], ["Se", 0.9946, 0.6667, 0.9964], ["Se", 0.9934, 0.6685, 0.119], ["Mo", 0.1614, 0.1691, 0.0578], ["Se", 0.8273, 0.8339, 0.9953], ["Se", 0.828, 0.8362, 0.1167], ["Mo", 0.3274, 0.5008, 0.0587], ["Se", 0.996, 0.1698, 0.9958], ["Se", 0.9931, 0.1667, 0.1187], ["Mo", 0.4951, 0.8351, 0.0585], ["Se", 0.1616, 0.5016, 0.9973], ["Se", 0.1601, 0.5008, 0.1197], ["Mo", 0.4936, 0.3339, 0.0575], ["Se", 0.1618, 0.0031, 0.9967], ["Se", 0.1601, 0.0011, 0.1188], ["Mo", 0.6605, 0.6675, 0.0571], ["Se", 0.3278, 0.3358, 0.9965], ["Se", 0.3278, 0.3336, 0.1194], ["Mo", 0.828, 0.0024, 0.0565], ["Se", 0.4927, 0.6682, 0.9979], ["Se", 0.4958, 0.6685, 0.1195], ["Mo", 0.6609, 0.1678, 0.0575], ["Se", 0.3285, 0.8344, 0.9978], ["Se", 0.3275, 0.8352, 0.1196], ["Mo", 0.8276, 0.5006, 0.0576], ["Se", 0.4939, 0.1676, 0.9963], ["Se", 0.4947, 0.168, 0.119], ["Mo", 0.9946, 0.8346, 0.057], ["Se", 0.6608, 0.5006, 0.9959], ["Se", 0.6601, 0.5003, 0.1181], ["Mo", 0.9943, 0.3345, 0.0579], ["Se", 0.6596, 0.0008, 0.996], ["Se", 0.6627, 0.0021, 0.1185], ["O", 0.5741, 0.2517, 0.6715], ["O", 0.7489, 0.7299, 0.4359], ["O", 0.6335, 0.7326, 0.2641], ["O", 0.2308, 0.9277, 0.7232], ["O", 0.0763, 0.0926, 0.4979], ["O", 0.9944, 0.369, 0.7764], ["O", 0.2532, 0.792, 0.2906], ["O", 0.0281, 0.7813, 0.6644], ["O", 0.0859, 0.3972, 0.8763], ["O", 0.2254, 0.0442, 0.6394], ["O", 0.6009, 0.7248, 0.3565], ["Si", 0.2021, 0.9498, 0.8547], ["O", 0.9254, 0.3166, 0.2504], ["O", 0.3312, 0.5641, 0.6797], ["Si", 0.5951, 0.7863, 0.5782], ["O", 0.8644, 0.1242, 0.8337], ["Ti", 0.0092, 0.6823, 0.4975], ["O", 0.5026, 0.7588, 0.5298], ["Si", 0.3134, 0.0866, 0.5885], ["Si", 0.9567, 0.2972, 0.7225], ["O", 0.0558, 0.9966, 0.7115], ["Si", 0.3681, 0.4455, 0.6771], ["Si", 0.6523, 0.2529, 0.8298], ["Si", 0.651, 0.5765, 0.6213], ["O", 0.2273, 0.6867, 0.6286], ["O", 0.7088, 0.2354, 0.4181], ["Si", 0.0608, 0.9652, 0.5294], ["O", 0.8589, 0.1384, 0.3762], ["O", 0.105, 0.2167, 0.413], ["O", 0.3811, 0.4079, 0.7338], ["O", 0.0744, 0.3014, 0.3253], ["O", 0.8046, 0.6904, 0.2142], ["Si", 0.3834, 0.2243, 0.8342], ["Si", 0.2059, 0.6931, 0.4281], ["Si", 0.1353, 0.9358, 0.6816], ["Ti", 0.7151, 0.3441, 0.7136], ["Si", 0.2148, 0.9459, 0.3981], ["O", 0.441, 0.0335, 0.2693], ["Si", 0.1197, 0.5882, 0.5869], ["O", 0.6562, 0.1487, 0.3284], ["O", 0.9731, 0.1661, 0.7245], ["Si", 0.7767, 0.2208, 0.3682], ["O", 0.5443, 0.6004, 0.7961], ["Si", 0.9238, 0.0112, 0.7143], ["Si", 0.5432, 0.7517, 0.3059], ["O", 0.5546, 0.614, 0.895], ["O", 0.4945, 0.7618, 0.6231], ["O", 0.3695, 0.3568, 0.8299], ["O", 0.3357, 0.6723, 0.8904], ["Ti", 0.9353, 0.3035, 0.8388], ["O", 0.5966, 0.0325, 0.6582], ["O", 0.4834, 0.0454, 0.7413], ["O", 0.1042, 0.6293, 0.8282], ["O", 0.3573, 0.1596, 0.7787], ["O", 0.3821, 0.6505, 0.2999], ["Ti", 0.7901, 0.408, 0.5699], ["O", 0.9666, 0.1651, 0.601], ["O", 0.1698, 0.8454, 0.9003], ["Si", 0.5339, 0.9588, 0.7102], ["Si", 0.6204, 0.7355, 0.4151], ["O", 0.7706, 0.3417, 0.5064], ["O", 0.2339, 0.6596, 0.3731], ["Ti", 0.1004, 0.3291, 0.6227], ["Si", 0.0135, 0.1746, 0.3634], ["O", 0.6673, 0.3311, 0.7778], ["O", 0.2386, 0.8481, 0.4342], ["Si", 0.5846, 0.0438, 0.284], ["Si", 0.4354, 0.3008, 0.5092], ["Si", 0.4616, 0.721, 0.4734], ["Si", 0.0378, 0.9273, 0.3194], ["O", 0.3025, 0.9328, 0.8162], ["O", 0.727, 0.9359, 0.5777], ["O", 0.6196, 0.0961, 0.8254], ["O", 0.8968, 0.818, 0.2949], ["O", 0.3743, 0.2362, 0.5636], ["Si", 0.3425, 0.0154, 0.7637], ["O", 0.4031, 0.812, 0.7015], ["Si", 0.2976, 0.9492, 0.2981], ["O", 0.8322, 0.5926, 0.5161], ["O", 0.8453, 0.5111, 0.6934], ["Si", 0.2489, 0.6605, 0.3138], ["O", 0.8479, 0.9291, 0.7653], ["Ti", 0.6882, 0.5746, 0.4772], ["O", 0.1166, 0.5331, 0.291], ["O", 0.1296, 0.6853, 0.5413], ["Si", 0.3608, 0.7053, 0.6568], ["Si", 0.7931, 0.7978, 0.2503], ["Si", 0.8864, 0.6682, 0.6904], ["O", 0.546, 0.4583, 0.5154], ["O", 0.5071, 0.4939, 0.6484], ["O", 0.7753, 0.7313, 0.8424], ["O", 0.8466, 0.9597, 0.6619], ["O", 0.2885, 0.522, 0.7973], ["O", 0.7966, 0.3298, 0.8583], ["O", 0.0701, 0.8664, 0.3689], ["O", 0.2445, 0.3222, 0.6471], ["O", 0.5619, 0.9003, 0.3032], ["O", 0.6146, 0.8351, 0.8422], ["O", 0.2244, 0.0717, 0.4266], ["O", 0.888, 0.3643, 0.3428], ["O", 0.3152, 0.2925, 0.4748], ["Si", 0.8749, 0.0018, 0.6034], ["Si", 0.5811, 0.1494, 0.6305], ["O", 0.6471, 0.6779, 0.5798], ["O", 0.8948, 0.7119, 0.7481], ["O", 0.3306, 0.9953, 0.3556], ["O", 0.6893, 0.4706, 0.5984], ["O", 0.9575, 0.5057, 0.5969], ["Ti", 0.9024, 0.8205, 0.7962], ["Ti", 0.2051, 0.5573, 0.8469], ["O", 0.8434, 0.9452, 0.2257], ["O", 0.0492, 0.6069, 0.4444], ["Si", 0.0024, 0.3814, 0.3033], ["O", 0.4434, 0.0702, 0.5982], ["O", 0.5281, 0.2566, 0.8572], ["O", 0.6472, 0.9559, 0.7445], ["O", 0.0222, 0.0547, 0.3355], ["O", 0.1558, 0.4677, 0.5784], ["O", 0.1695, 0.9688, 0.2828], ["O", 0.7643, 0.6716, 0.6615], ["Si", 0.1788, 0.1695, 0.4525], ["O", 0.5, 0.6097, 0.4496], ["O", 0.3066, 0.6747, 0.4649], ["O", 0.6822, 0.087, 0.2356], ["O", 0.0142, 0.8412, 0.4912], ["O", 0.6881, 0.4509, 0.4366], ["Si", 0.6195, 0.6944, 0.8439], ["O", 0.2709, 0.1083, 0.8707], ["O", 0.7996, 0.249, 0.7127], ["O", 0.9596, 0.9405, 0.5754], ["O", 0.0438, 0.3846, 0.6757], ["O", 0.2054, 0.9875, 0.5481], ["O", 0.5132, 0.23, 0.4813], ["O", 0.0596, 0.9052, 0.829], ["Ti", 0.6973, 0.9962, 0.8089], ["O", 0.575, 0.8417, 0.4372], ["Si", 0.3951, 0.4706, 0.7883], ["Si", 0.6694, 0.3094, 0.4604], ["O", 0.7138, 0.2416, 0.5982], ["H", 0.7824, 0.9809, 0.2265], ["H", 0.9816, 0.3486, 0.2214], ["H", 0.7241, 0.6281, 0.1967], ["H", 0.7655, 0.174, 0.2381], ["H", 0.4683, 0.6045, 0.9034], ["H", 0.0917, 0.685, 0.8522], ["H", 0.4134, 0.7537, 0.8783], ["H", 0.2435, 0.8399, 0.9152]]}, "structure_after_r2scan": {"lattice_angstrom": [[11.46, 0.0, 0.0], [-5.73, 9.924, 0.0], [0.0, 0.0, 27.006]], "sites_fractional": [["Mo", 0.1455, 0.6801, 0.0566], ["Se", 0.8127, 0.3473, 0.9945], ["Se", 0.8125, 0.3465, 0.1178], ["Mo", 0.3127, 0.015, 0.0565], ["Se", 0.9789, 0.6792, 0.9947], ["Se", 0.9797, 0.6814, 0.1178], ["Mo", 0.146, 0.181, 0.056], ["Se", 0.8126, 0.8466, 0.9935], ["Se", 0.8132, 0.849, 0.1159], ["Mo", 0.3126, 0.514, 0.0567], ["Se", 0.9802, 0.1819, 0.9939], ["Se", 0.9787, 0.1799, 0.1173], ["Mo", 0.4808, 0.8481, 0.0568], ["Se", 0.1461, 0.5143, 0.995], ["Se", 0.1454, 0.5133, 0.1182], ["Mo", 0.4789, 0.3467, 0.056], ["Se", 0.1463, 0.0149, 0.9946], ["Se", 0.145, 0.0139, 0.1177], ["Mo", 0.6465, 0.6806, 0.0557], ["Se", 0.3129, 0.3482, 0.9944], ["Se", 0.3123, 0.3466, 0.1177], ["Mo", 0.8129, 0.0146, 0.055], ["Se", 0.4793, 0.6814, 0.9959], ["Se", 0.4807, 0.6809, 0.1182], ["Mo", 0.6457, 0.1804, 0.056], ["Se", 0.3142, 0.8477, 0.9962], ["Se", 0.313, 0.848, 0.1181], ["Mo", 0.8133, 0.5138, 0.0564], ["Se", 0.4789, 0.1804, 0.9944], ["Se", 0.4795, 0.1808, 0.1179], ["Mo", 0.9797, 0.8472, 0.0556], ["Se", 0.6468, 0.5133, 0.9945], ["Se", 0.6453, 0.5131, 0.1171], ["Mo", 0.9793, 0.3472, 0.0561], ["Se", 0.6453, 0.014, 0.994], ["Se", 0.6478, 0.0146, 0.1174], ["O", 0.5768, 0.2461, 0.6714], ["O", 0.7414, 0.717, 0.4387], ["O", 0.6357, 0.7338, 0.2638], ["O", 0.2333, 0.9258, 0.7228], ["O", 0.0825, 0.0957, 0.4998], ["O", 0.993, 0.3619, 0.7766], ["O", 0.2582, 0.7901, 0.2906], ["O", 0.0349, 0.7765, 0.663], ["O", 0.0898, 0.3873, 0.8754], ["O", 0.2366, 0.0392, 0.6376], ["O", 0.6118, 0.7309, 0.3566], ["Si", 0.2014, 0.9469, 0.8537], ["O", 0.9283, 0.3139, 0.2521], ["O", 0.3372, 0.5578, 0.6783], ["Si", 0.601, 0.7802, 0.5779], ["O", 0.8636, 0.1158, 0.8329], ["Ti", 0.0246, 0.6879, 0.4982], ["O", 0.5057, 0.741, 0.5299], ["Si", 0.323, 0.0854, 0.5865], ["Si", 0.9585, 0.2902, 0.7226], ["O", 0.0604, 0.9971, 0.7054], ["Si", 0.3728, 0.4383, 0.6767], ["Si", 0.6556, 0.2512, 0.8306], ["Si", 0.6584, 0.5722, 0.623], ["O", 0.2361, 0.6861, 0.6304], ["O", 0.7153, 0.2286, 0.4199], ["Si", 0.0654, 0.9661, 0.5303], ["O", 0.864, 0.1354, 0.3763], ["O", 0.1092, 0.2165, 0.4141], ["O", 0.3834, 0.401, 0.7335], ["O", 0.0806, 0.3025, 0.3267], ["O", 0.8099, 0.6987, 0.2126], ["Si", 0.3866, 0.2218, 0.8345], ["Si", 0.2041, 0.687, 0.4295], ["Si", 0.1412, 0.9326, 0.6795], ["Ti", 0.7198, 0.34, 0.7131], ["Si", 0.2069, 0.9376, 0.4], ["O", 0.4431, 0.0362, 0.273], ["Si", 0.1285, 0.588, 0.5887], ["O", 0.6603, 0.1475, 0.3301], ["O", 0.9741, 0.1588, 0.7255], ["Si", 0.7823, 0.218, 0.369], ["O", 0.5461, 0.5949, 0.7954], ["Si", 0.9257, 0.0051, 0.7128], ["Si", 0.548, 0.753, 0.3063], ["O", 0.5531, 0.6056, 0.8943], ["O", 0.502, 0.7599, 0.623], ["O", 0.3681, 0.3514, 0.8295], ["O", 0.3348, 0.6648, 0.8901], ["Ti", 0.9374, 0.2967, 0.8393], ["O", 0.5972, 0.026, 0.6582], ["O", 0.485, 0.0393, 0.7415], ["O", 0.1009, 0.6187, 0.8301], ["O", 0.363, 0.1565, 0.779], ["O", 0.3866, 0.6487, 0.3027], ["Ti", 0.8, 0.4058, 0.5714], ["O", 0.9681, 0.1644, 0.6009], ["O", 0.1581, 0.8369, 0.8977], ["Si", 0.5398, 0.9557, 0.7111], ["Si", 0.6168, 0.7272, 0.4154], ["O", 0.774, 0.3339, 0.5087], ["O", 0.2373, 0.6626, 0.3744], ["Ti", 0.1062, 0.3265, 0.6227], ["Si", 0.0195, 0.1746, 0.364], ["O", 0.6732, 0.3257, 0.7774], ["O", 0.2179, 0.8353, 0.4386], ["Si", 0.5869, 0.0444, 0.2852], ["Si", 0.4437, 0.3017, 0.5081], ["Si", 0.4623, 0.7167, 0.4732], ["Si", 0.0386, 0.9255, 0.3198], ["O", 0.301, 0.9264, 0.8157], ["O", 0.7314, 0.9312, 0.5754], ["O", 0.6162, 0.092, 0.8273], ["O", 0.8989, 0.8194, 0.2943], ["O", 0.3835, 0.2366, 0.5626], ["Si", 0.3444, 0.011, 0.7639], ["O", 0.4132, 0.8053, 0.7035], ["Si", 0.2996, 0.9455, 0.3005], ["O", 0.8499, 0.5874, 0.5186], ["O", 0.8549, 0.5058, 0.6928], ["Si", 0.2533, 0.6596, 0.3149], ["O", 0.8507, 0.9161, 0.762], ["Ti", 0.708, 0.5719, 0.4793], ["O", 0.1206, 0.5322, 0.2927], ["O", 0.1391, 0.688, 0.5438], ["Si", 0.3698, 0.7019, 0.6577], ["Si", 0.7956, 0.8019, 0.2496], ["Si", 0.8961, 0.6631, 0.6909], ["O", 0.5556, 0.4606, 0.5132], ["O", 0.5134, 0.4871, 0.6489], ["O", 0.7759, 0.7244, 0.842], ["O", 0.843, 0.9563, 0.6611], ["O", 0.2898, 0.5176, 0.7957], ["O", 0.8004, 0.3253, 0.8586], ["O", 0.0642, 0.8614, 0.37], ["O", 0.2496, 0.3158, 0.6461], ["O", 0.5629, 0.8999, 0.3037], ["O", 0.6135, 0.8279, 0.8424], ["O", 0.2233, 0.0669, 0.4281], ["O", 0.8927, 0.3625, 0.3444], ["O", 0.3221, 0.292, 0.4743], ["Si", 0.8775, 0.0007, 0.6032], ["Si", 0.5875, 0.1461, 0.6304], ["O", 0.657, 0.6752, 0.5818], ["O", 0.9083, 0.7075, 0.7485], ["O", 0.3259, 0.9797, 0.3595], ["O", 0.6962, 0.4675, 0.5982], ["O", 0.9669, 0.5048, 0.5991], ["Ti", 0.9038, 0.8131, 0.796], ["Ti", 0.2061, 0.5497, 0.8467], ["O", 0.8468, 0.9528, 0.2288], ["O", 0.0503, 0.5924, 0.4478], ["Si", 0.0066, 0.3802, 0.3044], ["O", 0.4547, 0.0709, 0.5951], ["O", 0.5337, 0.2607, 0.8571], ["O", 0.6563, 0.9594, 0.7457], ["O", 0.0288, 0.0557, 0.3362], ["O", 0.1641, 0.4677, 0.579], ["O", 0.1731, 0.9668, 0.2852], ["O", 0.7703, 0.6648, 0.6639], ["Si", 0.183, 0.1694, 0.4534], ["O", 0.4834, 0.6019, 0.4436], ["O", 0.3106, 0.6837, 0.4674], ["O", 0.6819, 0.0888, 0.2364], ["O", 0.009, 0.839, 0.4933], ["O", 0.7043, 0.449, 0.4379], ["Si", 0.62, 0.6879, 0.8439], ["O", 0.2762, 0.1045, 0.8708], ["O", 0.8024, 0.2432, 0.7107], ["O", 0.9684, 0.9429, 0.5776], ["O", 0.0511, 0.3791, 0.6767], ["O", 0.2124, 0.9876, 0.5462], ["O", 0.5198, 0.2294, 0.4806], ["O", 0.0639, 0.9127, 0.8257], ["Ti", 0.6943, 0.9925, 0.8114], ["O", 0.5829, 0.8397, 0.4399], ["Si", 0.3962, 0.4657, 0.7879], ["Si", 0.6776, 0.3046, 0.4615], ["O", 0.7249, 0.2402, 0.6005], ["H", 0.783, 0.9844, 0.2252], ["H", 0.982, 0.3421, 0.2224], ["H", 0.7322, 0.6359, 0.1938], ["H", 0.7654, 0.1755, 0.2388], ["H", 0.4716, 0.6039, 0.9049], ["H", 0.0969, 0.68, 0.8542], ["H", 0.4128, 0.7487, 0.8797], ["H", 0.2268, 0.8378, 0.919]]}, "definitions": "The barrier for holes is the channel's valence edge less the insulator's, and that for electrons is the insulator's conduction edge less the channel's. By our own rule, the glass's valence edge passes over one filled level for every 20 anions, which in oxides usually puts it 0.2 to 0.7 eV under the highest, and with nitrogen can put it further. Its conduction edge passes over up to as many empty levels that are spread over fewer than ten atoms.", "notes_on_the_results": {"caveats": ["The barriers rest on the dipoles of the film's faces, which the potential and the assumed amount of hydrogen set, and the standard errors leave that out. The potential feels no long-range field, and nothing keeps a film unpolarised. So a stack's barriers are for the film's middle, between faces whose own can differ by up to 1 eV in the stacks that count. An insulator that is grown on a sheet may meet it quite differently, and its screening of the sheet's gap isn't included."]}, "run_times": ["r²SCAN and HSE06 on the channel in our DFT code, 2 runs (3 to 12 atoms): 10 to 58 s each on 16 vCPUs (AMD EPYC).", "melt, quench and vibrations of the glass with PET-MAD, 6 runs (120 atoms): 1,881 to 2,859 s each on 4 vCPUs (AMD EPYC).", "r²SCAN relaxation of the glass in our DFT code, 6 runs (120 atoms): 203 to 392 s each on 16 vCPUs (AMD EPYC).", "levels of the glass in our DFT code, once with HSE06 and twice with dielectric-dependent PBE0, 6 runs (120 atoms): 291 to 526 s each on 16 vCPUs (AMD EPYC, Intel Xeon).", "melt and quench of the film with PET-MAD, 16 runs (147 atoms): 1,664 to 4,268 s each on 4 vCPUs (AMD EPYC).", "relaxation of the sheet on the film with PET-MAD and D3, 16 runs (183 atoms): 338 to 1,310 s each on 4 vCPUs (AMD EPYC).", "r²SCAN+rVV10 relaxation of the stack in our DFT code, 16 runs (183 atoms): 90 to 190 s each on 16 vCPUs (AMD EPYC, Intel Xeon)."]}